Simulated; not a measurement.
{"material": "GaN with Sc on 66.7% of the cation sites, stress-free", "series": ["GaN with n Sc on cation sites, in a cell of 48 formula units, stress-free: the number n changes"], "method": "Plane-wave PAW DFT in our DFT code, with static nuclei, in a neutral periodic cell of 48 formula units, Sc32Ga16N48. Structures were searched with the learned potential PET-MAD, which also proposed the steps, and relaxed on r²SCAN+rVV10's forces at the k-point (¼, ¼, ¼). Values in r²SCAN, PBEsol and LDA are each relaxed again in that functional, on its own lattice, and HSE06's are single points on the r²SCAN+rVV10 structures. Energies, gaps and charges are taken on four k-points that include Γ, after a search for lower electronic states, which also tries spin in the main method, and in the others if the gap is narrow. A gap is between the last filled and the first empty level there, a defect's included. The smooth cutoff is centred at 570 eV, or 510 eV in HSE06. The cell's size and c/a are free, and it keeps its hexagonal or cubic shape. The cations are in one fixed quasi-random arrangement. Coordinations are Hoppe's effective ones, with their weighted bond lengths. The layered structure is the wurtzite's own cell, relaxed with each column's mean buckling held at zero, so it needn't be a minimum. Rock salt and zinc blende have a quasi-random arrangement of their own. Two cells' levels are lined up by the mean electrostatic potential at their N atoms. There is no vibrational, surface or interface energy.", "known_errors": ["The checks against measurements give mean differences, for r²SCAN+rVV10 unless another method is named. Our marks were set beforehand. A value's is in brackets, and changes between compositions or stresses have to be within 50% of their size, with 80% going the right way.", "The lattice constant a, against AlScN and GaScN films: 0.8% off on 13 values (mark 1%); the changes are 31% off; 9 of 9 go the right way. This met our marks.", "The ratio c/a, against AlScN, AlBN, GaScN and ZnMgO films: 0.9% off on 20 values (mark 1.5%); the changes are 33% off; 12 of 12 go the right way. This met our marks.", "The HSE06 gap, against AlScN, AlBN, AlYN and ZnMgO films: 12% off on 13 values (mark 10%); the changes are 39% off; 7 of 8 go the right way. This missed our marks.", "The dopant's share past which rock salt is lower than wurtzite, against where it first appears in films: 33% off on 4 values (mark 25%). This missed our marks. It's 49% against 35 to 40% in AlScN, 37% against 58% in ZnMgO, and 19% against 30% in AlCrN.", "Other dopants weren't checked, nor the effects of vacancies or strain.", "VASP's r²SCAN+rVV10 differs by 1% on 7 energies (of 339 meV per formula unit on average).", "In undoped crystals, on 33 energies (of 350 meV per formula unit on average), the differences from the RPA are 3% for r²SCAN+rVV10, 5% for r²SCAN, 9% for PBEsol, 6% for LDA and 4% for HSE06.", "A doped cell's stress-free phases are searched twice, the second time harder. So a lower form may remain.", "Another quasi-random arrangement of the dopants changed 36 energies between phases by 5% on average, and 27 meV per formula unit at most."], "doubts": ["Some of these results are doubtful; see the notes after them."], "energy_over_the_wurtzite_phase_meV_per_formula_unit": {"layered hexagonal (held flat)": {"r²SCAN+rVV10": 9.6, "r²SCAN": 12.9, "HSE06": 10.9, "methods_agree_on_the_sign": "yes among these, but the wurtzite phase isn't kept in PBEsol and LDA"}, "rock salt": {"r²SCAN+rVV10": -43.1, "r²SCAN": 4.0, "HSE06": 5.3, "methods_agree_on_the_sign": "no among these, but the wurtzite phase isn't kept in PBEsol and LDA"}, "zinc blende": {"r²SCAN+rVV10": 179.5, "r²SCAN": 167.0, "HSE06": 171.6, "methods_agree_on_the_sign": "yes among these, but the wurtzite phase isn't kept in PBEsol and LDA"}}, "lowest_of_these": {"r²SCAN+rVV10": "rock salt", "r²SCAN": "wurtzite", "HSE06": "wurtzite"}, "changes": {"from": "GaN, stress-free", "the layered hexagonal (held flat) phase's energy over the wurtzite phase's, in meV per formula unit": {"r²SCAN+rVV10": -480.6, "r²SCAN": -482.5, "HSE06": -478.8, "methods_agree_on_the_sign": "yes among these, but the wurtzite phase isn't kept in PBEsol and LDA"}, "the rock salt phase's energy over the wurtzite phase's, in meV per formula unit": {"r²SCAN+rVV10": -934.4, "r²SCAN": -943.1, "HSE06": -949.8, "methods_agree_on_the_sign": "yes among these, but the wurtzite phase isn't kept in PBEsol and LDA"}, "the zinc blende phase's energy over the wurtzite phase's, in meV per formula unit": {"r²SCAN+rVV10": 165.8, "r²SCAN": 153.0, "HSE06": 152.7, "methods_agree_on_the_sign": "yes among these, but the wurtzite phase isn't kept in PBEsol and LDA"}, "the wurtzite phase's gap, in eV": {"r²SCAN+rVV10": -0.63, "r²SCAN": -0.51, "HSE06": -0.76, "methods_agree_on_the_sign": "yes among these, but the wurtzite phase isn't kept in PBEsol and LDA"}, "the wurtzite phase's last filled and first empty levels, in eV": {"HSE06": [-0.07, -0.83]}}, "phases": {"wurtzite": {"search": "PET-MAD relaxed 51 starts, of which 51 kept this phase, and r²SCAN+rVV10 refined 2.", "r²SCAN+rVV10": {"a_A": 3.549, "c_A": 4.637, "c_over_a": 1.306, "mean_u": 0.4615, "least_and_most_buckling_of_a_column_A": [0.06, 0.34], "volume_per_cation_site_A3": 25.29, "by_element": {"Sc": {"coordination": 4.6, "bond_A": 2.139, "bader_charge_e": 1.89}, "Ga": {"coordination": 4.0, "bond_A": 1.99, "bader_charge_e": 1.63}, "N": {"coordination": 4.2, "bond_A": 2.082, "bader_charge_e": -1.8}}}, "r²SCAN": {"a_A": 3.55, "c_A": 4.672}, "gap_eV": {"r²SCAN+rVV10": 1.74, "r²SCAN": 1.85, "HSE06": 2.5}}, "layered hexagonal (held flat)": {"r²SCAN+rVV10": {"a_A": 3.583, "c_A": 4.496, "c_over_a": 1.255, "mean_u": 0.5, "least_and_most_buckling_of_a_column_A": [0.0, 0.0], "volume_per_cation_site_A3": 24.99, "by_element": {"Sc": {"coordination": 4.8, "bond_A": 2.147, "bader_charge_e": 1.89}, "Ga": {"coordination": 4.3, "bond_A": 2.042, "bader_charge_e": 1.64}, "N": {"coordination": 4.6, "bond_A": 2.111, "bader_charge_e": -1.81}}}, "r²SCAN": {"a_A": 3.589, "c_A": 4.507}, "PBEsol": {"a_A": 3.579, "c_A": 4.475}, "LDA": {"a_A": 3.549, "c_A": 4.432}, "gap_eV": {"r²SCAN+rVV10": 1.49, "r²SCAN": 1.51, "PBEsol": 1.08, "LDA": 1.02, "HSE06": 2.25}, "last_filled_and_first_empty_levels'_shifts_from_the_wurtzite_phase_eV": {"HSE06": [0.13, -0.12]}}, "rock salt": {"search": "PET-MAD relaxed 51 starts, of which 51 kept this phase, and r²SCAN+rVV10 refined 2.", "r²SCAN+rVV10": {"a_A": 4.408, "volume_per_cation_site_A3": 21.41, "by_element": {"Ga": {"coordination": 5.9, "bond_A": 2.173, "bader_charge_e": 1.66}, "Sc": {"coordination": 6.0, "bond_A": 2.216, "bader_charge_e": 1.9}, "N": {"coordination": 5.9, "bond_A": 2.201, "bader_charge_e": -1.82}}}, "r²SCAN": {"a_A": 4.417}, "PBEsol": {"a_A": 4.397}, "LDA": {"a_A": 4.359}, "gap_eV": {"r²SCAN+rVV10": 1.13, "r²SCAN": 1.16, "PBEsol": 0.68, "LDA": 0.62, "HSE06": 1.85}, "last_filled_and_first_empty_levels'_shifts_from_the_wurtzite_phase_eV": {"HSE06": [0.03, -0.63]}}, "zinc blende": {"search": "PET-MAD relaxed 51 starts, of which 51 kept this phase, and r²SCAN+rVV10 refined 2.", "r²SCAN+rVV10": {"a_A": 4.74, "volume_per_cation_site_A3": 26.62, "by_element": {"Ga": {"coordination": 4.0, "bond_A": 1.983, "bader_charge_e": 1.59}, "Sc": {"coordination": 4.0, "bond_A": 2.088, "bader_charge_e": 1.87}, "N": {"coordination": 3.9, "bond_A": 2.047, "bader_charge_e": -1.77}}}, "r²SCAN": {"a_A": 4.749}, "PBEsol": {"a_A": 4.73}, "LDA": {"a_A": 4.688}, "gap_eV": {"r²SCAN+rVV10": 2.92, "r²SCAN": 2.95, "PBEsol": 2.51, "LDA": 2.48, "HSE06": 3.73}, "last_filled_and_first_empty_levels'_shifts_from_the_wurtzite_phase_eV": {"HSE06": [-1.21, 0.01]}}}, "r²SCAN+rVV10_structure_of_the_wurtzite_phase": {"cell_A": [[10.648, 0.0, 0.0], [0.0, 12.295, 0.0], [0.0, 0.0, 9.273]], "fractional_positions": {"Sc": "0.9941 0.0042 0.9935; 0.9963 0.1701 0.2509; 0.1624 0.4168 0.2401; 0.9957 0.0036 0.4920; 0.9940 0.1796 0.7427; 0.9951 0.4994 0.9923; 0.1615 0.7467 0.9945; 0.1643 0.9150 0.2434; 0.9945 0.4971 0.4994; 0.1571 0.7467 0.4950; 0.1638 0.9173 0.7422; 0.3367 0.9997 0.9949; 0.5048 0.2489 0.9892; 0.3356 0.1702 0.2472; 0.5020 0.4095 0.2493; 0.3372 0.0031 0.4919; 0.3280 0.1731 0.7431; 0.5099 0.4173 0.7431; 0.3352 0.4960 0.9928; 0.5026 0.7510 0.9916; 0.3337 0.6666 0.2469; 0.3294 0.4904 0.4966; 0.5102 0.7497 0.4950; 0.3330 0.6635 0.7404; 0.5060 0.9202 0.7387; 0.6729 0.9972 0.9923; 0.6686 0.1599 0.2456; 0.8327 0.4155 0.2423; 0.8392 0.7494 0.9889; 0.6754 0.6722 0.2404; 0.6736 0.5009 0.4911; 0.8339 0.9157 0.7358", "Ga": "0.1627 0.2483 0.0106; 0.1635 0.2577 0.5055; 0.1621 0.4162 0.7654; 0.9928 0.6700 0.2617; 0.9965 0.6601 0.7528; 0.5071 0.2458 0.5174; 0.5098 0.9173 0.2641; 0.8342 0.2528 0.0136; 0.6697 0.0082 0.5159; 0.8266 0.2540 0.5072; 0.6749 0.1726 0.7680; 0.8266 0.4184 0.7644; 0.6649 0.4970 0.0189; 0.8302 0.9105 0.2671; 0.8272 0.7465 0.5171; 0.6719 0.6579 0.7670", "N": "0.9878 0.9975 0.2401; 0.1651 0.2478 0.2262; 0.9960 0.1762 0.4865; 0.1611 0.4122 0.4681; 0.9997 0.0075 0.7308; 0.1622 0.2643 0.7207; 0.9965 0.1781 0.9804; 0.1634 0.4079 0.9864; 0.9959 0.5114 0.2289; 0.1572 0.7451 0.2380; 0.9826 0.6698 0.4794; 0.1653 0.9174 0.4849; 0.9964 0.4947 0.7371; 0.1567 0.7441 0.7319; 0.0004 0.6624 0.9666; 0.1642 0.9179 0.9887; 0.3456 0.9960 0.2398; 0.5036 0.2452 0.2150; 0.3353 0.1765 0.4881; 0.5035 0.4051 0.4910; 0.3324 0.0022 0.7311; 0.5111 0.2451 0.7405; 0.3233 0.1710 0.9801; 0.5103 0.4195 0.9823; 0.3356 0.4972 0.2350; 0.5015 0.7592 0.2365; 0.3340 0.6633 0.4889; 0.5143 0.9236 0.4911; 0.3258 0.4920 0.7388; 0.5137 0.7418 0.7354; 0.3334 0.6654 0.9847; 0.5032 0.9175 0.9634; 0.6716 0.9865 0.2246; 0.8312 0.2493 0.2258; 0.6674 0.1662 0.4764; 0.8340 0.4080 0.4689; 0.6724 0.0157 0.7338; 0.8201 0.2626 0.7223; 0.6814 0.1693 0.9847; 0.8213 0.4131 0.9844; 0.6649 0.5010 0.2403; 0.8452 0.7577 0.2178; 0.6770 0.6709 0.4669; 0.8232 0.9120 0.4891; 0.6781 0.5044 0.7226; 0.8314 0.7373 0.7329; 0.6702 0.6544 0.9889; 0.8365 0.9151 0.9589"}}, "notes_on_the_results": {"doubts": ["In PBEsol, the wurtzite phase flattened into the non-polar layered structure. It ended with a mean buckling of 0.15 Å, 11 columns flat, and its atoms 0.09 Å rms sideways from their sites.", "In LDA, the wurtzite phase flattened into the non-polar layered structure. It ended with a mean buckling of 0.14 Å, 11 columns flat, and its atoms 0.09 Å rms sideways from their sites."]}, "run_times": ["one phase's search with PET-MAD, and its r²SCAN+rVV10 relaxations in our DFT code, 3 runs (96 atoms): 166 to 211 s each on 4 vCPUs (AMD EPYC).", "one phase's search with PET-MAD, and its r²SCAN+rVV10 relaxations in our DFT code, 3 runs (96 atoms): 180 to 211 s each on 8 vCPUs (AMD EPYC).", "one route's r²SCAN+rVV10 relaxations and elastic bands in our DFT code, with starts and steps from PET-MAD (96 atoms): 802 s on 4 vCPUs (AMD EPYC).", "r²SCAN+rVV10 single points in our DFT code, with a search for lower electronic states and Bader charges (96 atoms): 577 s on 16 vCPUs (AMD EPYC).", "the phases, bands and saddle relaxed again in r²SCAN, in our DFT code, with steps from PET-MAD (96 atoms): 809 s on 8 vCPUs (AMD EPYC).", "r²SCAN single points in our DFT code, with a search for lower electronic states (96 atoms): 225 s on 16 vCPUs (AMD EPYC).", "the phases, bands and saddle relaxed again in PBEsol, in our DFT code, with steps from PET-MAD (96 atoms): 156 s on 8 vCPUs (AMD EPYC).", "PBEsol single points in our DFT code, with a search for lower electronic states (96 atoms): 80 s on 16 vCPUs (AMD EPYC).", "the phases, bands and saddle relaxed again in LDA, in our DFT code, with steps from PET-MAD (96 atoms): 143 s on 8 vCPUs (AMD EPYC).", "LDA single points in our DFT code, with a search for lower electronic states (96 atoms): 92 s on 16 vCPUs (AMD EPYC).", "HSE06 single points in our DFT code, with a search for lower electronic states (96 atoms): 57 s on one H200."]}